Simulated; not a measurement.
{"formula": "CsSr2Cr2F11", "space_group": "I4/mmm", "property": "electric field gradients and quadrupole couplings", "method": {"name": "r²SCAN+U (U = 1 eV on Cr)", "program": "dft", "known_error": "In our tests on 74 crystals, none a known magnet or with a U, 83 quadrupole couplings lay typically 10% from the measured ones, but small ones can be far off, and in four salts with nearly degenerate d orbitals Fe's Mössbauer splittings were mostly 1.6 to 3 times too large."}, "notes": ["The gradients are for atoms at rest. Vzz is the tensor's principal value of largest size. A coupling is the size of eQVzz/h, for the isotope's tabulated quadrupole moment Q (Stone, IAEA, INDC(NDS)-0833, 2021). A site's number counts its element's sites in the structure's order.", "The gradients are those of the magnetic state, whose order, uneven filling of the orbitals or slight distortion can give a site a gradient or an asymmetry that the structure's symmetry forbids. Where it makes a site's atoms differ, the largest is given. An NQR line leaves out the hyperfine field of that order, which would split it.", "The remaining notes are on the crystal's structure and ground state.", "In our tests on five chlorides and bromides, the gap in r²SCAN with a U was up to 1.5 eV too narrow. We have tested no fluoride, whose gap may be several eV too narrow.", "r²SCAN+U can choose the wrong magnetic order, or give one to a crystal that really has none."], "values": {"sites": {"Cs": {"Vzz_1e21_V_per_m2": -9.55, "asymmetry": 0.0, "isotope": "133Cs", "quadrupole_coupling_size_MHz": 0.792, "highest_NQR_line_MHz": 0.17}, "Sr": {"Vzz_1e21_V_per_m2": -0.3, "asymmetry": 0.0, "isotope": "87Sr", "quadrupole_coupling_size_MHz": 2.22, "highest_NQR_line_MHz": 0.37}, "Cr": {"Vzz_1e21_V_per_m2": 0.92, "asymmetry": 0.0, "Vzz_axis": "along c (towards a neighbouring F)", "isotope": "53Cr", "quadrupole_coupling_size_MHz": 3.32, "highest_NQR_line_MHz": 1.66}, "F1": {"Vzz_1e21_V_per_m2": 12.2, "asymmetry": 0.0}, "F2": {"Vzz_1e21_V_per_m2": 6.91, "asymmetry": 0.0}, "F3": {"Vzz_1e21_V_per_m2": 5.99, "asymmetry": 0.24}}}, "structure": {"cell": {"a": 5.815, "c": 14.97}, "sites": [["Cs", "2a", 0, 0, 0], ["Sr", "4d", 0, 0.5, 0.25], ["Cr", "4e", 0, 0, 0.3706], ["F", "2b", 0, 0, 0.5], ["F", "4e", 0, 0, 0.2452], ["F", "16m", 0.2306, 0.2306, 0.3596]], "relaxed_in": "r²SCAN+U (U = 1 eV on Cr)", "starting_structure": "a calculated one, made by putting other elements into a structure from the Materials Project or the Crystallography Open Database and relaxing it with the learned potential PET-OMat"}, "ground_state": {"method": "r²SCAN+U", "program": "dft", "energy_above_hull_meV_per_atom": 2, "magnetic_order": "antiferromagnetic"}, "notes_on_the_results": {"notes": ["By Löwdin's projections, Cr's d orbitals hold 4.11 electrons, and dxy + dx²−y² − (dxz + dyz)/2 − dz² is +0.01, with z along the axis of Vzz. These counts move charge from anions to cations, so they compare only between sites with like neighbours, and to about 0.03 electron. A positive imbalance makes Vzz more positive, but uneven p orbitals, which aren't counted, often outweigh it."]}, "run_times": {"this_property": ["r²SCAN+U single point with electric field gradients (16 atoms, 147 k-points, spin-polarised): 89 s on 4 vCPUs (Intel Xeon).", "r²SCAN+U single point (16 atoms, 147 k-points, spin-polarised): 84 s on 4 vCPUs (Intel Xeon).", "Together these used 12 vCPU-minutes."]}}